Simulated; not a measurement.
{"formula": "Mn6Co5Zn", "space_group": "Cmmm", "property": "magnetic ground state among collinear orders", "method": {"name": "r²SCAN", "program": "dft", "known_error": "On metals of V to Ni other than oxides and halides in our tests, it told rightly whether a magnet has a net moment or is an antiferromagnet in 82 of 96, made strong magnets' net moments 14% too large on average, and gave moments to 13 of 22 that have no magnetic order. Its competing phases and elements may have used any of our builds. Put on one zero, their energies agreed within 0.13 meV per atom in nine of ten, but about one magnetic run in fifty ended in another state."}, "notes": ["The moments are spins alone, and a site's is that within a sphere whose radius is about 0.4 of its atom's shortest bond.", "A label such as Mn1 counts that element's sites, in the structure's order.", "The polarisation is averaged over about 0.1 eV.", "Moments that are too large can reverse the polarisation's sign, as they do in iron.", "r²SCAN puts the magnetic metals Cr, Fe and Co too low in energy beside many of their compounds, so one that has been made can seem unstable, most of all where that element is among its competing phases.", "In our tests r²SCAN made most magnetic metals' net moments too large, a few by over half. A weak moment can be several times too large, and even a large one may not be real.", "r²SCAN's large moments on Mn made several metals' volumes over 5% too large in our tests."], "caution": "Some of these results are doubtful; see the notes after them.", "values": {"magnetic_order": "ferromagnetic", "kind_of_order_is_decided_in_this_method": true, "net_moment_μB_per_formula_unit": 26.84, "magnetisation_T": 2.14, "site_moments_μB": {"Mn1": 3.32, "Mn2": 3.3, "Co1": 1.61, "Co2": 1.45, "Co3": 1.51, "Zn": -0.08}, "spin_polarisation_at_fermi_level_percent": 70, "list_of_orders": [{"order": "parallel spins", "energy_meV_per_magnetic_atom": 0}, {"order": "spins opposed in none of the Co2–Mn1 pairs at 2.45 Å, none of the Co2–Mn2 pairs at 2.45 Å, all of the Co1–Mn1 pairs at 2.46 Å and none of the Co3–Mn2 pairs at 2.50 Å", "energy_meV_per_magnetic_atom": 65}, {"order": "spins opposed in none of the Co2–Mn1 pairs at 2.45 Å, none of the Co2–Mn2 pairs at 2.45 Å, half of the Co1–Mn1 pairs at 2.46 Å and none of the Co3–Mn2 pairs at 2.50 Å", "energy_meV_per_magnetic_atom": 81}, {"order": "spins opposed in all of the Co2–Mn1 pairs at 2.45 Å, none of the Co2–Mn2 pairs at 2.45 Å, none of the Co1–Mn1 pairs at 2.46 Å and none of the Co3–Mn2 pairs at 2.50 Å", "energy_meV_per_magnetic_atom": 114}]}, "structure": {"cell": {"a": 4.094, "b": 12.283, "c": 5.822}, "sites": [["Mn", "4k", 0, 0, 0.2348], ["Mn", "8n", 0, 0.3276, 0.2442], ["Co", "2b", 0.5, 0, 0], ["Co", "4i", 0, 0.1654, 0], ["Co", "4j", 0, 0.1643, 0.5], ["Zn", "2c", 0.5, 0, 0.5]], "relaxed_in": "r²SCAN", "starting_structure": "a calculated one from the Alexandria database"}, "ground_state": {"method": "r²SCAN", "program": "dft", "energy_above_hull_meV_per_atom": 51}, "notes_on_the_results": {"notes": ["By their coarse meshes of k-points, the list's energies can be several meV off.", "This is the lowest state found from 36 collinear starts. The list's distances and energies, per Mn or Co atom, are from rougher runs with fewer k-points, on the structure relaxed from parallel spins. The list leaves out further states, from +86 up."]}}